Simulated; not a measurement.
{"formula": "Y3MgFe", "space_group": "C2/m", "property": "altermagnetism and spin splitting", "method": {"name": "r²SCAN", "program": "dft", "known_error": "Its classing of a given order agreed with a second analysis for all 137 antiferromagnets in our tests, so it is as sure as the calculated order and structure."}, "notes": ["These values belong to the calculated collinear order, which may well not be the real one, and another order would have others.", "The remaining notes are on the crystal's structure and ground state.", "r²SCAN puts the magnetic metals Cr, Fe and Co too low in energy beside many of their compounds, so one that has been made can seem unstable, most of all where that element is among its competing phases.", "r²SCAN can give a metal moments that are too large, or that the real one lacks, and can choose the wrong order."], "structure": {"cell": {"a": 16.6, "b": 3.622, "c": 9.081, "beta": 92.39}, "sites": [["Y", "4i", 0.0606, 0, 0.2372], ["Y", "4i", 0.2496, 0, 0.798], ["Y", "4i", 0.3981, 0, 0.4362], ["Mg", "4i", 0.4081, 0, 0.0662], ["Fe", "4i", 0.216, 0, 0.4402]], "relaxed_in": "r²SCAN", "starting_structure": "a calculated one from the Alexandria database"}, "values": {"is_altermagnet": false, "largest_spin_moment_within_a_sphere_μB": 2.49}, "ground_state": {"method": "r²SCAN", "program": "dft", "energy_above_hull_meV_per_atom": 81, "magnetic_order": "antiferromagnetic"}, "notes_on_the_results": {"notes": ["In the calculated order, spins are parallel out to 8.15 Å, and opposed in all of the Fe–Fe pairs at 8.32 Å and in none at 8.50 Å. The real crystal's pattern can be another.", "It isn't an altermagnet, since a translation takes one spin's atoms to the other's, which makes the two spins' bands the same at every k-point. None of the orders that were searched is one."]}}